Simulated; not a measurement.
{"formula": "CrRhTiO6", "space_group": "P4_2nm", "property": "magnetocrystalline anisotropy and orbital moments", "method": {"name": "r²SCAN with spin–orbit coupling, by second variation with a local stand-in for r²SCAN's exchange–correlation kernel in the spins' response", "program": "dft", "known_error": "On 20 ferromagnetic metals in our tests, given their measured structures and orders, it had the measured easy direction for 15 and the anisotropy constant within a factor of two for 10, but another order can reverse its sign."}, "notes": ["The finest k-mesh has 1,728 points, with 108 empty bands and a smearing of 0.1 eV.", "An element's sites are numbered as they come in the structure.", "The remaining notes are on the crystal's structure and ground state.", "r²SCAN+U can choose the wrong magnetic order, or give one to a crystal that really has none."], "caution": "The crystal's structure or ground state is in some doubt; see the notes after the results.", "values": {"anisotropy_constant_MJ_per_m3": null}, "structure": {"cell": {"a": 4.522, "c": 8.95}, "sites": [["Cr", "2a", 0, 0, 0], ["Rh", "2a", 0, 0, 0.3359], ["Ti", "2a", 0, 0, 0.667], ["O", "4c", 0.1945, 0.1945, 0.1648], ["O", "4c", 0.1952, 0.1952, 0.8361], ["O", "4c", 0.2024, 0.2024, 0.5046]], "relaxed_in": "r²SCAN+U (U = 1 eV on Cr and 1.4 eV on Ti)", "starting_structure": "a calculated one from the Alexandria database"}, "ground_state": {"method": "r²SCAN+U", "program": "dft", "energy_above_hull_meV_per_atom": 53, "magnetic_order": "ferrimagnetic"}, "notes_on_the_results": {"notes": ["None of the figures below is given as a value, since it is an oxide or a halide that comes out as a metal, which is often false and then spoils the anisotropy.", "Spin–orbit coupling is added to the collinear state by second variation. In r²SCAN the spin moments within atomic spheres are Cr 1.82, Rh −0.48, Ti 0.05, O1 −0.10, O2 −0.11, O3 −0.12 μB. This calculation leaves out the U, so its moments and gap differ from the ground state's. The net spin moment gives μ₀M = 0.13 T. The magnetic atoms are taken to be those of Cr and Rh.", "The easy axis comes out as c. Spins at right angles to it, along a, cost 0.142 meV per magnetic atom more, so K = 0.50 MJ/m³, to within about 0.04 from the k-points and their smearing.", "Orbital moments within atomic spheres, in second variation, with the spins along c and then along a, and positive where parallel to the atom's spin: Cr −0.036 and −0.034; Rh 0.041 and 0.033; Ti 0.000 and 0.003; O1 0.005 and 0.003; O2 0.005 and 0.003; O3 0.005 and 0.003 μB.", "In the calculated order, spins are opposed in all of the Cr–Rh pairs at 3.01 Å and in all at 3.52 Å. The real crystal's pattern can be another.", "The remaining notes are on the crystal's structure and ground state.", "The crystal comes out as a metal with its U, which suits insulators: a U favours moments, and an order of charges or orbitals that would open a gap can be missed.", "The ground state leaves out spin–orbit coupling, which is strong on Rh, and can change or remove the moments, and with them the order and any gap."]}, "run_times": {"this_property": ["r²SCAN single point with force-theorem magnetic anisotropy, 2 runs (18 atoms, 216 k-points, spin-polarised): 38 s and 3.4 min (1,728-point k-mesh for the non-self-consistent bands) on 16 vCPUs.", "pymatgen, Ewald sums of magnetic dipoles: 1 s on 4 vCPUs (Intel Xeon).", "Together these used 64 vCPU-minutes."]}}